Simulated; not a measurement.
{"formula": "InAl3As4", "space_group": "P-43m", "property": "a dopant's or impurity's charge states, levels and formation energy", "of": {"defect": "Na on In's site"}, "series": ["Guests on In's site in InAl3As4 (P-43m)", "Na on In's site in different crystals"], "results": {"r²SCAN": {"method": {"name": "r²SCAN supercell at one k-point, searched from several starting structures in PBEsol, corrected for its size, and set against HSE06's band edges, with the energies of the states that are stable or nearly so from a larger supercell of 96 atoms", "program": "VASP 6.6.1 for the supercells and the alignment of the band edges, and our DFT code for the host's permittivities, gap in HSE06 and competing phases, with our own scripts for the search, the relaxations and the size correction", "known_error": "As it's run here, against 16 measured levels of s and p elements on a site (12 in Si or Ge), this method was 0.09 eV off on average, or 7% of the gap (34% at worst), where guessing mid-gap is 31% off. That passed our mark. It gave no value for 2 more. The tests of the method as it's run here weren't blind: the calculation, and our rules for which values count, were refined after results on those cases had been seen, though nothing was fitted to them. Localised holes have come out as much as 0.8 eV too deep, which for Zn in Ga₂O₃ was 108% of the measured depth. Formation energies were checked only for 8 interstitial 3d metals in Si, and were 0.43 eV (16%) from measured ones on average, and mostly too low.", "formation_energies": "They are VASP's, all raised by 0.01 eV, which is our DFT code's difference from it on single points at a charge of −2, each with its own elements. That is because VASP's PAW files here are lighter."}, "values": {"host_band_gap_in_HSE06_eV": 2.15, "stable_charges": [0, -1, -2], "transition_levels": [{"charges": "0/-1", "above_valence_band_eV": null, "below_conduction_band_eV": null}, {"charges": "-1/-2", "rests_on": "the carrier's orbital in the distorted cell without it, which avoids self-interaction", "above_valence_band_eV": 0.95, "below_conduction_band_eV": 1.2, "kind": "hole localised at the defect"}], "formation_energy_with_fermi_level_at_valence_band_top_eV": {"+1": 2.65, "0": 2.6, "-1": 3.16, "-2": 4.11}, "formation_energy_with_fermi_level_in_mid_gap_eV": 1.96, "growth_for_these_energies": {"favours_the_defect": "most", "chemical_potentials_from_elements_at_0_K_eV": {"Na": -0.92, "In": -0.66}, "in_equilibrium_with": ["the phases into which the crystal would decompose, in its place", "solid InAs from the Materials Project", "solid NaAs from the Materials Project"]}, "unpaired_electrons": {"0": 2, "-1": 1, "-2": 0}}, "bader_charges": {"method": "Bader's partition of r²SCAN's density in our DFT code, on VASP's structures and spins, in units of e. They are usually much smaller than formal charges.", "by_the_cell's_charge": {"0": {"guest": 0.79, "atom_that_it_replaces": 0.83, "nearest_neighbours": [{"element": "As", "count": 4, "mean_charge": -1.83, "in_the_perfect_crystal": -1.78}]}, "−2": {"guest": 0.78, "atom_that_it_replaces": 0.83, "nearest_neighbours": [{"element": "As", "count": 4, "mean_charge": -2.07, "in_the_perfect_crystal": -1.78}]}}}, "second_code": {"method": "Our DFT code repeated the stable states in r²SCAN as single points on VASP's structures and spins, with its own PAW files and its own energies of the elements. It then searched each for a lower electronic state, with the spin free and the atoms held. The structures, the band edges, any change in a larger supercell and any hydrogen-like estimate are taken from the first calculation, so those aren't checked. For a localised carrier only the closed shell at its structure was repeated, since its energy is taken from that.", "levels_above_valence_band": {"(−1/−2)": {"VASP_eV": 0.95, "dft_eV": 0.94, "difference_as_percent_of_the_gap": -0.5}}, "formation_energy_from_the_elements_in_mid_gap": {"VASP_eV": 1.7, "dft_eV": 1.71, "difference_as_percent": 0.8}, "search_by_charge": {"0": "It found no state more than 0.05 eV lower.", "−2": "It found no state more than 0.05 eV lower."}}}, "HSE06": {"method": {"name": "HSE06 supercell at one k-point, with the atoms relaxed from where r²SCAN left them after a search in PBEsol, and corrected for its size, with r²SCAN's changes of energy in a larger supercell of 96 atoms", "program": "Our DFT code, after the semilocal runs in VASP 6.6.1, with our own scripts for the search, the relaxations and the size correction", "known_error": "As it's run here, against 18 measured levels of s and p elements on a site (13 in Si or Ge), this method was 0.08 eV off on average, or 9% of the gap (36% at worst), and mostly too high, where guessing mid-gap is 32% off. That passed our mark. The tests of the method as it's run here weren't blind: the calculation, and our rules for which values count, were refined after results on those cases had been seen, though nothing was fitted to them. It usually binds a localised hole less deeply than the study in r²SCAN does."}, "values": {"host_band_gap_eV": 2.15, "stable_charges": [0, -1, -2], "further_charges_may_be_stable": true, "transition_levels": [{"charges": "0/-1", "above_valence_band_eV": 0.58, "below_conduction_band_eV": 1.57}, {"charges": "-1/-2", "above_valence_band_eV": 0.84, "below_conduction_band_eV": 1.31}]}}, "DD-RSH-CAM": {"method": {"name": "DD-RSH-CAM supercell at one k-point, with the atoms relaxed from where r²SCAN left them after a search in PBEsol, and corrected for its size, with r²SCAN's changes of energy in a larger supercell of 96 atoms", "program": "Our DFT code, after the semilocal runs in VASP 6.6.1, with our own scripts for the search, the relaxations and the size correction", "known_error": "As it's run here, against 16 measured levels of s and p elements on a site (13 in Si or Ge), this method was 0.10 eV off on average, or 10% of the gap (42% at worst), and mostly too high, where guessing mid-gap is 31% off. That passed our mark. It gave no value for 2 more. The tests of the method as it's run here weren't blind: the calculation, and our rules for which values count, were refined after results on those cases had been seen, though nothing was fitted to them. Localised holes have come out over 1 eV too deep, which for Li in MgO is over 150% of the measured depth."}, "values": {"host_band_gap_eV": 2.26, "stable_charges": [0, -1, -2], "further_charges_may_be_stable": true, "transition_levels": [{"charges": "0/-1", "above_valence_band_eV": 0.66, "below_conduction_band_eV": 1.59}, {"charges": "-1/-2", "above_valence_band_eV": 0.92, "below_conduction_band_eV": 1.34}], "capture_of_a_carrier": {"charge_before": -1, "captures": "electron", "zero_phonon_line_eV": 1.34, "relaxation_energy_eV": 0.3, "mean_phonon_energy_meV": 30, "huang_rhys_factor": 10.3, "classical_barrier_to_nonradiative_capture_eV": 0.88, "emission_peak_if_radiative_eV": 1.04, "emission_width_at_300_K_eV": 0.31}}}}, "formation_energy_from_the_elements_in_mid_gap": {"about": "The guest comes from its element at 0 K, and any atom that it replaces returns to its own, so no compound limits their chemical potentials. The Fermi level is in the middle of HSE06's gap, and each method has its own lowest charge there. The elements have r²SCAN's structures and magnetic orders in each method, but for weak moments and moves worth under 0.05 eV, and any change that r²SCAN found in a larger supercell is added in each. Unless it's noted otherwise, the r²SCAN and rev-vdW-DF2 values are VASP's, shifted by our DFT code's difference from it on single points in r²SCAN. The HSE06 value comes from the same code and supercells as its levels, with no dispersion forces. The rev-vdW-DF2 value comes from single points in VASP on r²SCAN's structures and spins, at each charge within 0.5 eV of the lowest in r²SCAN. HSE06's and rev-vdW-DF2's formation energies haven't been checked against measurements.", "r²SCAN": {"program": "VASP, shifted towards our DFT code", "charge": -2, "energy_eV": 1.71}, "HSE06": {"program": "our DFT code", "charge": -2, "energy_eV": 1.85, "by_charge_with_fermi_level_at_valence_band_top_eV": {"0": 2.58, "−1": 3.16, "−2": 4.0}}, "rev-vdW-DF2": {"program": "VASP, shifted towards our DFT code", "charge": -2, "energy_eV": 1.53}, "agreement": {"on_the_sign": "they agree", "spread_eV": 0.32, "spread_as_percent_of_the_mean_size": 19}}, "explaining_quantities": {"about": "These are for the first supercell, and the charges that came out stable, except those whose energy is only an estimate. Each functional relaxes from the last one's structure, and stops once it's predicted to gain under 8 meV more (16 in r²SCAN, after its first step), so distances may be a few hundredths of an Å off its own minimum, or still the last one's. One k-point can split bonds that should be equal, by as much as 6% for a soft centre in a narrow gap, and so a splitting of that size doesn't show a real distortion. A guest's move off its site may be false too. Orbitals are Kohn–Sham ones at the supercell's one k-point, which misses the band edges, and count from that functional's own valence-band top with no correction for the cell's charge, so they aren't transition levels. The nearest atoms needn't all be bonded.", "host_band_edges_on_r²SCAN's_structure_with_the_mean_potentials_aligned": {"r²SCAN": {"valence_band_top_eV": 0.0, "conduction_band_bottom_eV": 1.87}, "HSE06": {"valence_band_top_eV": -0.21, "conduction_band_bottom_eV": 1.94}}, "host_static_permittivity_in_r²SCAN_principal_values": [11.2, 11.2, 11.2], "r²SCAN": {"moments_and_shares": "within VASP's atomic spheres", "nearest_atoms_of_the_replaced_atom_Å": {"As": [2.61, 2.61, 2.61, 2.61]}, "by_charge": {"0": {"nearest_atoms_Å": {"As": [2.71, 2.72, 2.75, 2.76]}, "guest_off_its_site_Å": 0.24, "largest_move_of_a_host_atom_Å": 0.28, "the_cell's_moment_μB": 2, "moment_on_the_guest_μB": 0.02, "highest_filled_orbital": {"eV": -0.01, "percent_on_the_guest": 2}, "lowest_empty_orbital": {"eV": 0.37, "percent_on_the_guest": 2}}, "-1": {"nearest_atoms_Å": {"As": [2.66, 2.67, 2.68, 2.72]}, "guest_off_its_site_Å": 0.21, "largest_move_of_a_host_atom_Å": 0.32, "percent_of_the_trapped_carrier_on_the_guest": 3}, "-2": {"nearest_atoms_Å": {"As": [2.64, 2.65, 2.65, 2.65]}, "guest_off_its_site_Å": 0.02, "largest_move_of_a_host_atom_Å": 0.07, "the_cell's_moment_μB": 0, "highest_filled_orbital": {"eV": 0.23, "percent_on_the_guest": 2}, "lowest_empty_orbital": {"eV": 2.36, "percent_on_the_guest": 0}}}}, "HSE06": {"moments_and_shares": "Hirshfeld's and Voronoi's, in our DFT code", "nearest_atoms_of_the_replaced_atom_Å": {"As": [2.6, 2.6, 2.6, 2.6]}, "by_charge": {"+1": {"is_settled": false, "nearest_atoms_Å": {"As": [2.78, 2.78, 2.78, 2.79]}, "guest_off_its_site_Å": 0.07, "largest_move_of_a_host_atom_Å": 0.25, "the_cell's_moment_μB": 3, "moment_on_the_guest_μB": 0.12, "highest_filled_orbital": {"eV": -0.43, "percent_on_the_guest": 14}, "lowest_empty_orbital": {"eV": 0.54, "percent_on_the_guest": 7}}, "0": {"nearest_atoms_Å": {"As": [2.71, 2.71, 2.77, 2.78]}, "guest_off_its_site_Å": 0.27, "largest_move_of_a_host_atom_Å": 0.32, "the_cell's_moment_μB": 2, "moment_on_the_guest_μB": 0.09, "highest_filled_orbital": {"eV": -0.07, "percent_on_the_guest": 6}, "lowest_empty_orbital": {"eV": 0.74, "percent_on_the_guest": 8}}, "-1": {"nearest_atoms_Å": {"As": [2.67, 2.67, 2.68, 2.78]}, "guest_off_its_site_Å": 0.2, "largest_move_of_a_host_atom_Å": 0.38, "the_cell's_moment_μB": 1, "moment_on_the_guest_μB": 0.05, "highest_filled_orbital": {"eV": 0.04, "percent_on_the_guest": 6}, "lowest_empty_orbital": {"eV": 0.84, "percent_on_the_guest": 8}}, "-2": {"nearest_atoms_Å": {"As": [2.65, 2.65, 2.65, 2.65]}, "guest_off_its_site_Å": 0.02, "largest_move_of_a_host_atom_Å": 0.08, "the_cell's_moment_μB": 0, "highest_filled_orbital": {"eV": 0.16, "percent_on_the_guest": 6}, "lowest_empty_orbital": {"eV": 2.65, "percent_on_the_guest": 1}}}}, "DD-RSH-CAM": {"moments_and_shares": "Hirshfeld's and Voronoi's, in our DFT code", "nearest_atoms_of_the_replaced_atom_Å": {"As": [2.61, 2.61, 2.61, 2.61]}, "by_charge": {"+1": {"is_settled": false, "nearest_atoms_Å": {"As": [2.77, 2.78, 2.78, 2.79]}, "guest_off_its_site_Å": 0.07, "largest_move_of_a_host_atom_Å": 0.23, "the_cell's_moment_μB": 3, "moment_on_the_guest_μB": 0.12, "highest_filled_orbital": {"eV": -0.44, "percent_on_the_guest": 3}, "lowest_empty_orbital": {"eV": 0.69, "percent_on_the_guest": 7}}, "0": {"nearest_atoms_Å": {"As": [2.7, 2.7, 2.76, 2.76]}, "guest_off_its_site_Å": 0.26, "largest_move_of_a_host_atom_Å": 0.3, "the_cell's_moment_μB": 2, "moment_on_the_guest_μB": 0.09, "highest_filled_orbital": {"eV": -0.05, "percent_on_the_guest": 6}, "lowest_empty_orbital": {"eV": 0.87, "percent_on_the_guest": 8}}, "-1": {"nearest_atoms_Å": {"As": [2.66, 2.67, 2.67, 2.75]}, "guest_off_its_site_Å": 0.21, "largest_move_of_a_host_atom_Å": 0.35, "the_cell's_moment_μB": 1, "moment_on_the_guest_μB": 0.05, "highest_filled_orbital": {"eV": 0.07, "percent_on_the_guest": 6}, "lowest_empty_orbital": {"eV": 0.91, "percent_on_the_guest": 8}}, "-2": {"no_atom_moved_in_this_functional": true, "nearest_atoms_Å": {"As": [2.64, 2.65, 2.65, 2.65]}, "guest_off_its_site_Å": 0.02, "largest_move_of_a_host_atom_Å": 0.07, "the_cell's_moment_μB": 0, "highest_filled_orbital": {"eV": 0.17, "percent_on_the_guest": 6}, "lowest_empty_orbital": {"eV": 2.75, "percent_on_the_guest": 1}}}}}, "structure": {"host": {"relaxed_in": "r²SCAN", "relaxed_by": "our DFT code", "cell": {"a": 5.781}, "sites": [["In", "1a", 0, 0, 0], ["Al", "3c", 0, 0.5, 0.5], ["As", "4e", 0.2605, 0.2605, 0.2605]], "starting_structure": "an ordered model of a disordered alloy, made by putting other elements into a structure from the Materials Project or the Crystallography Open Database and relaxing it with the learned potential PET-OMat"}, "defect_in_r²SCAN": {"supercell_vectors_Å": [[-5.781, -5.781, 5.781], [-5.781, 5.781, 5.781], [-5.781, 0.0, -11.561]], "the_16_nearest_atoms_from_the_guest_by_charge_Å": {"0": [["As", 1.49, -1.72, -1.47], ["As", -1.49, -1.7, 1.5], ["As", -1.7, 1.41, -1.65], ["As", 1.66, 1.4, 1.69], ["Al", 0.02, 2.66, -2.9], ["Al", 2.92, 2.67, -0.01], ["Al", -0.06, 2.66, 2.95], ["Al", -2.95, 2.67, 0.07], ["Al", 2.86, -0.29, -2.85], ["Al", -2.88, -0.3, 2.89], ["Al", -2.94, -0.3, -2.9], ["Al", 2.91, -0.3, 2.95], ["Al", 0.02, -3.12, -2.83], ["Al", 2.84, -3.12, -0.01], ["Al", -2.86, -3.11, 0.07], ["Al", -0.06, -3.11, 2.87]], "-1": [["As", -1.6, 1.37, -1.63], ["As", -1.59, -1.64, 1.38], ["As", 1.39, -1.63, -1.61], ["As", 1.59, 1.56, 1.57], ["Al", -0.17, 2.79, 2.79], ["Al", 2.82, 2.8, -0.17], ["Al", 2.83, -0.18, 2.81], ["Al", -2.99, -0.2, 2.72], ["Al", -2.99, 2.73, -0.18], ["Al", -0.16, 2.73, -3.0], ["Al", 2.74, -0.19, -3.0], ["Al", -0.16, -3.03, 2.74], ["Al", 2.75, -3.02, -0.18], ["Al", -2.96, -0.09, -2.99], ["Al", -2.97, -3.01, -0.07], ["Al", -0.06, -3.01, -2.99]], "-2": [["As", 1.53, 1.52, 1.53], ["As", -1.51, -1.56, 1.51], ["As", -1.53, 1.52, -1.54], ["As", 1.51, -1.55, -1.53], ["Al", 0.04, 2.86, 2.86], ["Al", -2.87, -0.08, 2.85], ["Al", -2.87, 2.86, -0.05], ["Al", 2.87, 2.86, 0.04], ["Al", 2.87, 0.03, 2.87], ["Al", 2.87, -0.08, -2.87], ["Al", -0.04, 2.86, -2.88], ["Al", -2.87, 0.03, -2.89], ["Al", 2.87, -2.91, -0.07], ["Al", -2.87, -2.91, 0.05], ["Al", -0.06, -2.92, 2.87], ["Al", 0.06, -2.92, -2.89]]}}}, "notes": {"on all the methods": ["Charges from +2 to −2 were calculated, in a supercell of 48 atoms whose images lie 10.0 Å apart. There, at one mean-value k-point, away from Γ, VASP relaxed 40 defect structures with PBEsol, and then, with r²SCAN, the best at each charge that the defect held. A relaxation stops, often at its first step in the second functional, once it is predicted to gain under 4 meV more in the first or 8 meV in the second (16 after its first step), and that gain is counted. One that runs out of steps may have up to 50 meV left. The size correction (after Kumagai and Oba) uses a static permittivity of 11.2. Of the structures in PBEsol, 24 began from random distortions, at charges of +1, 0, −1 and −2. Where PBEsol left other forms near the best there, the lowest few were relaxed in r²SCAN too. That stage found no clearly lower state that is counted.", "Only the nearest neighbours are listed, so longer bonds may be left out.", "Every value leaves out spin–orbit coupling, which in r²SCAN narrows the host's gap by 0.10 eV (5%).", "The host was relaxed with its symmetry kept. On a coarser k-mesh that both codes took, VASP's gap with the supercell's PAW files differs from our DFT code's in HSE06 by +0.001 eV (+0.0%), and in DD-RSH-CAM by +0.015 eV (+0.7%).", "DD-RSH-CAM's share of exact exchange comes from the electronic permittivity in r²SCAN, and wasn't made self-consistent. Fitted to the screening in the random-phase approximation on r²SCAN's bands, its inverse range is 1.19 Å⁻¹.", "The search can still miss a lower structure. In 91 settled defects of a random sample, twelve further random starting structures at each charge that they held lowered the least energy at some Fermi level by over 0.1 eV in 11, in r²SCAN's first supercell. The median of those falls was 0.4 eV (17% of the gap), and the largest 1.9 eV. Counting unstable charges too, 27 of 424 states fell by over 0.1 eV. This record's values include no such further random structures.", "To scale any error here, 0.1 eV is 4.6% of this crystal's gap in HSE06. The tests and other runs of ours that the methods' notes cite mostly used earlier builds of the programs."], "on r²SCAN": ["Aligned by the mean electrostatic potential, HSE06's valence-band top lies 0.21 eV below r²SCAN's, and its conduction-band bottom 0.07 eV above r²SCAN's, whose gap is 1.87 eV with the supercell's settings. Unless it is said below, a deep level stays put while those edges move, so its depth changes by that edge's shift.", "With r²SCAN, VASP also relaxed the states that are stable or nearly so in a larger supercell, of 96 atoms whose images lie 14.2 Å apart, and corrected them likewise. That changed their energies by −0.13 eV at +1, −0.09 eV at 0, −0.01 eV at −1 with the hole trapped and +0.01 eV at −2. One more state was run in that cell, but at a charge of −1 in a form that isn't r²SCAN's stable one, a carrier that was held in the first cell didn't stay localised there by our test, which can be too strict, so its energy is less sure. The results include those changes, while the structures and the relaxation that follows a capture are the first cell's. Any other charge takes the change of the nearest one that was repeated without a trapped carrier. Counting from the valence-band top, the first cell alone gave (0/−1) unsettled at 0.48 eV; (−1/−2) at 0.93 eV.", "The level (0/−1) isn't settled, since if the localised hole comes out too deep, it comes out too near the valence band. The crossing (0/−2) doesn't depend on that, and lies 0.75 eV above the valence-band top. At the level (−1/−2) the hole is localised on a single As (one with 3 Al and 1 Na neighbours). Its energy is taken from the orbital that it empties, in the distorted cell with that orbital filled, since r²SCAN would spread it out, and moves with the valence-band top from r²SCAN to HSE06. No positive state was found to be stable in the gap (though the crossing (+1/0) lies only 0.04 eV inside the valence band).", "At a charge of −2, it has 4 As at 2.65 Å, where In had 4 As at 2.61 Å. At a charge of 0, with two unpaired electrons and 53% of the atoms' spin on two As, it has 4 As at 2.71 to 2.76 Å, where In had 4 As at 2.61 Å. At a charge of −1 the defect has the localised hole. 53% of its orbital is on one As. The As's 3 bonds to Al, of 2.41 Å, lengthen by 0.06 Å, and its bond to Na, of 2.64 Å, lengthens by 0.08 Å. The As moves 0.22 Å relative to those neighbours.", "These energies put the crystal 11 meV per atom above its competing phases of other formulas, which is within the functional's error, so it is taken as level with them, which narrows the chemical potentials' range or fixes them.", "The following capture's numbers are only for information, and aren't settled, since the carrier is loosely trapped, and in an earlier test in GaN such a one's emission came out 0.8 eV too low, or 23% of its gap. At a charge of −1 the defect can capture an electron from the conduction-band bottom, which frees 1.20 eV. The atoms then move, by 3.0 amu^½ Å in mass-weighted distance, and give 0.22 eV to phonons, so the emission peaks at 0.98 eV. Of that relaxation, 0.02 eV is the correction for the cell's size, mostly for the ions' polarisation beyond it. The motion and its forces are only those within the cell. By the forces that set off that motion, the phonons' mean energy is 30 meV, and so the Huang–Rhys factor is 7.3. That makes the band 0.19 eV wide at half its height in the cold, and 0.27 eV at 300 K. The two states' parabolas cross 1.1 eV up, which is the classical barrier to capture without light. Any error in HSE06's gap passes into these energies.", "These numbers aren't settled, and are only for information. Counted from the valence-band top, the runs put the level (0/−1) at 0.56 eV.", "With the Fermi level less than 0.09 eV below the conduction-band bottom its energy is below zero, so it would form until it had pushed the Fermi level back.", "At a charge of +1, where it isn't stable, the last carriers may be the band's own, which only so small a cell holds near the defect. In GaN, two holes that spread as far over their neighbours as this one still came out about 0.2 eV too deep, or 6% of its gap, in the larger supercell. The charge −1 is stable by only 0.20 eV, which is within this method's error, so it may not be stable at all.", "The chemical potentials rest on energies at 0 K in r²SCAN, by our DFT code, of the elements, the host and any competing phases, each relaxed within its symmetry and searched for lower magnetic states in small cells. Those phases were picked from lists of known and predicted crystals by earlier calculations and learned potentials' estimates, so one may have been missed. Unmeasured cells that seem to be only the host with a little of the guest weren't counted.", "The formation energy depends only on the difference between the two chemical potentials, and other pairs may give the same."], "on HSE06": ["Our DFT code then relaxed the perfect cell and six of the defect's structures in HSE06, on the same lattice. The perfect cell's atoms moved by up to 0.01 Å, which gained 0.00 eV, and the defect's structures were given the same moves beforehand. The valence-band top and the gap of 2.15 eV are HSE06's by our DFT code for the crystal's own cell, whose atoms were relaxed likewise, but on a k-mesh and with its symmetry kept. That hardly changed the gap.", "A charge of +1 isn't counted, since its last carriers may belong to the host, and stay near the defect only in so small a cell. But it may be a real state of the defect.", "At each structure's end our DFT code searched for a lower electronic state, with the net spin free. The atoms were held in that search, so it can miss a state that is lower only once they have moved. For the states that count it found none more than 0.03 eV lower.", "With r²SCAN, VASP also relaxed the states that are stable or nearly so in a larger supercell, of 96 atoms whose images lie 14.2 Å apart, and corrected them likewise. That changed their energies by −0.13 eV at +1, −0.09 eV at 0, −0.01 eV at −1 and +0.01 eV at −2. One more state was run in that cell, but at a charge of −1 in a form that isn't r²SCAN's stable one, a carrier that was held in the first cell didn't stay localised there by our test, which can be too strict, so its energy is less sure. HSE06 wasn't run in that cell, and its energies at those charges are given the same changes. Any other charge takes the change of the nearest one that was repeated without a trapped carrier. Where its own hole is spread and not trapped, that state takes the change of the one without it.", "Counting from the valence-band top, the study from r²SCAN's energies, in the same gap, has (0/−1) unsettled at 0.56 eV; (−1/−2) at 0.95 eV. That study's energy at a charge of −1 isn't plain r²SCAN's, whose self-interaction tends to spread a carrier. The trapped hole's energy is taken from its orbital, as calculated in the same structure without that carrier.", "At a charge of −2, it has 4 As at 2.65 Å, where In had 4 As at 2.60 Å. At a charge of −1, with one unpaired electron and 56% of the atoms' spin on one As, it has 4 As at 2.67 to 2.78 Å, where In had 4 As at 2.60 Å. At a charge of 0, with two unpaired electrons and 54% of the atoms' spin on two As, it has 4 As at 2.71 to 2.78 Å, where In had 4 As at 2.60 Å, and lies 0.3 Å off the site. At a charge of +1, with three unpaired electrons and 62% of the atoms' spin on four As, it has 4 As at 2.79 Å, where In had 4 As at 2.60 Å.", "The defect's own relaxation in HSE06 gained 0.01 eV at +1, 0.02 eV at 0, 0.07 eV at −1 and 0.01 eV at −2. With self-interaction taken out, the study in r²SCAN traps a hole 0.95 eV from the valence-band top, at a charge of −1. Methods can differ by half an eV or more on such a carrier, even on one structure.", "The atoms then move, by 3.7 amu^½ Å in mass-weighted distance, and give 0.36 eV to phonons, so the emission peaks at 0.95 eV. Of that relaxation, 0.05 eV is the correction for the cell's size, mostly for the ions' polarisation beyond it. The motion and its forces are only those within the cell. By the forces that set off that motion, the phonons' mean energy is 30 meV, and so the Huang–Rhys factor is 12. That makes the band 0.24 eV wide at half its height in the cold, and 0.34 eV at 300 K. The two states' parabolas cross 0.63 eV up, which is the classical barrier to capture without light. Any error in HSE06's gap passes into these energies. Stiff modes rule the phonons' mean energy, so the Huang–Rhys factor is a lower bound. This hybrid's light, as it's calculated here, wasn't checked against measurement. In r²SCAN a carrier at a charge of −1 didn't stay localised in the larger supercell. The hybrid wasn't run there, so the first cell's small size may be what holds its own, and this capture's numbers are less sure.", "The search can miss holes that are trapped on separate anions, and the hybrid was given a further start for them only where its notes say so, on one choice of atoms. So a state with several holes may lie lower than any here, by some tenths of an eV or more, which would move or add levels on the valence band's side."], "on DD-RSH-CAM": ["Our DFT code then relaxed the perfect cell and six of the defect's structures in DD-RSH-CAM, on the same lattice. The perfect cell's atoms hardly moved. The valence-band top and the gap of 2.26 eV are DD-RSH-CAM's by our DFT code for the crystal's own cell, whose atoms were relaxed likewise, but on a k-mesh and with its symmetry kept. That hardly changed the gap. DD-RSH-CAM's share of exact exchange falls from 100% at short range to 11% at long range, which is the inverse of the crystal's electronic permittivity, and is half way between at 0.4 Å.", "A charge of +1 isn't counted, since its last carriers may belong to the host, and stay near the defect only in so small a cell. But it may be a real state of the defect.", "At each structure's end our DFT code searched for a lower electronic state, with the net spin free. The atoms were held in that search, so it can miss a state that is lower only once they have moved. For the states that count it found none more than 0.03 eV lower.", "With r²SCAN, VASP also relaxed the states that are stable or nearly so in a larger supercell, of 96 atoms whose images lie 14.2 Å apart, and corrected them likewise. That changed their energies by −0.13 eV at +1, −0.09 eV at 0, −0.01 eV at −1 and +0.01 eV at −2. One more state was run in that cell, but at a charge of −1 in a form that isn't r²SCAN's stable one, a carrier that was held in the first cell didn't stay localised there by our test, which can be too strict, so its energy is less sure. DD-RSH-CAM wasn't run in that cell, and its energies at those charges are given the same changes. Any other charge takes the change of the nearest one that was repeated without a trapped carrier. Where its own hole is spread and not trapped, that state takes the change of the one without it.", "As the Fermi level rises through the gap, the defect's charge seems to go from +1 to 0, then −1, then −2. (+1/0) isn't settled, and came out 0.20 eV above the valence-band top and 2.06 eV below the conduction-band bottom. (0/−1) lies 0.66 eV above the valence-band top and 1.59 eV below the conduction-band bottom. (−1/−2) lies 0.92 eV above the valence-band top and 1.34 eV below the conduction-band bottom.", "Counting from the valence-band top, the study from r²SCAN's energies, in HSE06's gap of 2.2 eV, has (0/−1) unsettled at 0.56 eV; (−1/−2) at 0.95 eV. That puts (−1/−2) 1.20 eV below HSE06's conduction-band bottom. That study's energy at a charge of −1 isn't plain r²SCAN's, whose self-interaction tends to spread a carrier. The trapped hole's energy is taken from its orbital, as calculated in the same structure without that carrier.", "At a charge of −2, it has 4 As at 2.65 Å, where In had 4 As at 2.61 Å. At a charge of −1, with one unpaired electron and 54% of the atoms' spin on one As, it has 4 As at 2.66 to 2.75 Å, where In had 4 As at 2.61 Å. At a charge of 0, with two unpaired electrons and 53% of the atoms' spin on two As, it has 4 As at 2.70 to 2.76 Å, where In had 4 As at 2.61 Å, and lies 0.3 Å off the site. At a charge of +1, with three unpaired electrons and 62% of the atoms' spin on four As, it has 4 As at 2.78 Å, where In had 4 As at 2.61 Å.", "The defect's own relaxation in DD-RSH-CAM gained 0.01 eV at +1, 0.01 eV at 0, 0.06 eV at −1 and 0.00 eV at −2. With self-interaction taken out, the study in r²SCAN traps a hole 0.95 eV from the valence-band top, at a charge of −1. Methods can differ by half an eV or more on such a carrier, even on one structure.", "At a charge of −1 the defect can capture an electron from the conduction-band bottom, which frees 1.34 eV. The atoms then move, by 3.5 amu^½ Å in mass-weighted distance, and give 0.30 eV to phonons, so the emission peaks at 1.04 eV. Of that relaxation, 0.05 eV is the correction for the cell's size, mostly for the ions' polarisation beyond it. The motion and its forces are only those within the cell. By the forces that set off that motion, the phonons' mean energy is 30 meV, and so the Huang–Rhys factor is 10. That makes the band 0.22 eV wide at half its height in the cold, and 0.31 eV at 300 K. The two states' parabolas cross 0.88 eV up, which is the classical barrier to capture without light. Any error in DD-RSH-CAM's gap passes into these energies. Stiff modes rule the phonons' mean energy, so the Huang–Rhys factor is a lower bound. This hybrid's light, as it's calculated here, wasn't checked against measurement. In r²SCAN a carrier at a charge of −1 didn't stay localised in the larger supercell. The hybrid wasn't run there, so the first cell's small size may be what holds its own, and this capture's numbers are less sure.", "The search can miss holes that are trapped on separate anions, and the hybrid was given a further start for them only where its notes say so, on one choice of atoms. So a state with several holes may lie lower than any here, by some tenths of an eV or more, which would move or add levels on the valence band's side."]}, "run_times": ["HSE06 single point, with a search for lower states, in our DFT code, 2 runs (48 atoms): 84 to 124 s each on 8 vCPUs (AMD EPYC, Intel Xeon).", "HSE06 relaxation, with a search for lower states, in our DFT code, 7 runs (48 atoms): 80 to 1,496 s each on 8 vCPUs (AMD EPYC, Intel Xeon).", "HSE06 band edges of the host in our DFT code, 2 runs (8 atoms): 7 to 12 s each on 16 vCPUs (AMD EPYC).", "HSE06 relaxation of the host's own cell in our DFT code (8 atoms): 13 s on 8 vCPUs (AMD EPYC).", "DD-RSH-CAM single point, with a search for lower states, in our DFT code, 2 runs (48 atoms): 85 to 121 s each on 8 vCPUs (AMD EPYC, Intel Xeon).", "DD-RSH-CAM relaxation, with a search for lower states, in our DFT code, 7 runs (48 atoms): 56 to 1,249 s each on 8 vCPUs (AMD EPYC, Intel Xeon).", "DD-RSH-CAM band edges of the host in our DFT code, 2 runs (8 atoms): 8 to 15 s each on 16 vCPUs (AMD EPYC).", "DD-RSH-CAM relaxation of the host's own cell in our DFT code (8 atoms): 19 s on 8 vCPUs (AMD EPYC).", "HSE06 single point of a reference in our DFT code, 2 runs (1 atoms): 14 to 15 s each on 8 vCPUs (AMD EPYC).", "r²SCAN single point, with a search for lower states, in our DFT code, 4 runs (48 atoms): 37 to 102 s each on 8 vCPUs (AMD EPYC, Intel Xeon).", "r²SCAN single point of a reference in our DFT code, 2 runs (1 atoms): 3 to 5 s each on 8 vCPUs (AMD EPYC, Intel Xeon)."]}